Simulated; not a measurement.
{"series": "A molecule breaks one of a surface atom's bonds (the etchant: H₂O; the proton's relay: none; the surface: Si(111), with one H on each top Si atom; the site: 1; the bond: to *Si (a back bond); the atom's bonds to the solid: 1; the added atom: Si)", "what_changes": "the atom's end groups", "about": "These values are gathered from the members' own records, and the series may have further members that aren't given here. A pair of members is compared in the methods that have both. The methods disagree on it if two put it in opposite orders, each by more than any stated margin, and it's otherwise too close to tell if one is within that margin. Signs are counted likewise. A percentage is null where the mean size is within the margin. Agreement between methods doesn't show that they're right.", "quantities": [{"quantity": "the barrier from the lowest earlier minimum on the surface to the saddle, in eV", "methods_and_checks": ["Plane-wave PAW DFT on slabs in the DFT code, with no zero-point terms. A learned potential proposed the structures, r²SCAN+rVV10 converged them, and any other method is a single point on those. Where 17 saddles from the same search were set against experiments, mostly for small molecules on silicon and metals, r²SCAN+rVV10's energy from the gas was off by 0.38 eV on average (70% of their mean size), and too low in 16. Against seven measured activation energies of eliminations from silanes, halodisilanes and germanes in the gas, r²SCAN+rVV10 with zero-point terms was off by 0.18 eV on average (8%), and missed our mark on the changes between like reactions (0.28 eV off, or about 100% of their mean size). On those molecules ωB97M-V (7%) and CCSD(T) (5%) met our marks. The highest step of one atom's removal didn't predict the measured activation energies of eight whole etches of Si and SiO₂, and missed our mark. Three of those, all by halogens or their atoms, had a stage for which no path to a stable product was found, and the other five were off by 0.8 eV on average (about 80%). RPBE has no dispersion term, so can put a state that dispersion binds, as it does a large adsorbed molecule, far too high. The methods' agreement is therefore also counted without it. A value “on a cluster” is a hybrid's on the slab, corrected to the named method on a cluster that is cut from it, and so isn't independent of that hybrid's."], "members": [{"member": "(OH)₃", "r²SCAN+rVV10": 1.34, "CCSD(T) on a cluster": 1.51, "HSE06-D3(BJ)": 1.36, "rev-vdW-DF2": 1.39, "RPBE": 1.42, "ωB97M-V": 1.42}, {"member": "F₃", "r²SCAN+rVV10": 1.46, "CCSD(T) on a cluster": 1.75, "HSE06-D3(BJ)": 1.59, "rev-vdW-DF2": 1.48, "RPBE": 1.64, "ωB97M-V": 1.66}, {"member": "H(OH)₂", "r²SCAN+rVV10": 1.29, "CCSD(T) on a cluster": 1.43, "HSE06-D3(BJ)": 1.29, "rev-vdW-DF2": 1.29, "RPBE": 1.31, "ωB97M-V": 1.33}, {"member": "H₂Cl", "r²SCAN+rVV10": 1.31, "CCSD(T) on a cluster": 1.57, "HSE06-D3(BJ)": 1.39, "rev-vdW-DF2": 1.31, "RPBE": 1.34, "ωB97M-V": 1.46}, {"member": "H₃", "r²SCAN+rVV10": 1.39, "CCSD(T) on a cluster": 1.62, "HSE06-D3(BJ)": 1.44, "rev-vdW-DF2": 1.36, "RPBE": 1.52, "ωB97M-V": 1.51}], "agreement": {"margin": 0.03, "all methods but CCSD(T) on a cluster and RPBE": {"on_each_member's_sign": {"agree": 5, "disagree": 0}, "on_each_pair's_order": {"agree": 7, "disagree": 1, "too_close_to_tell": 2}}, "all methods": {"on_each_member's_sign": {"agree": 5, "disagree": 0}, "on_each_pair's_order": {"agree": 7, "disagree": 1, "too_close_to_tell": 2}}, "HSE06-D3(BJ) against r²SCAN+rVV10": {"on_each_member's_sign": {"agree": 5, "disagree": 0}, "on_each_pair's_order": {"agree": 8, "disagree": 0, "too_close_to_tell": 2}, "mean_difference": 0.056, "mean_absolute_difference_as_percent_of_the_mean_size": 4.1, "mean_absolute_difference_in_changes_between_members_as_percent_of_their_mean_size": 76.2}, "rev-vdW-DF2 against r²SCAN+rVV10": {"on_each_member's_sign": {"agree": 5, "disagree": 0}, "on_each_pair's_order": {"agree": 7, "disagree": 0, "too_close_to_tell": 3}, "mean_difference": 0.008, "mean_absolute_difference_as_percent_of_the_mean_size": 1.5, "mean_absolute_difference_in_changes_between_members_as_percent_of_their_mean_size": 42.9}, "ωB97M-V against r²SCAN+rVV10": {"on_each_member's_sign": {"agree": 5, "disagree": 0}, "on_each_pair's_order": {"agree": 8, "disagree": 0, "too_close_to_tell": 2}, "mean_difference": 0.118, "mean_absolute_difference_as_percent_of_the_mean_size": 8.7, "mean_absolute_difference_in_changes_between_members_as_percent_of_their_mean_size": 92.9}, "CCSD(T) on a cluster against r²SCAN+rVV10": {"on_each_member's_sign": {"agree": 5, "disagree": 0}, "on_each_pair's_order": {"agree": 8, "disagree": 0, "too_close_to_tell": 2}, "mean_difference": 0.218, "mean_absolute_difference_as_percent_of_the_mean_size": 16.1, "mean_absolute_difference_in_changes_between_members_as_percent_of_their_mean_size": 92.9}, "RPBE against r²SCAN+rVV10": {"on_each_member's_sign": {"agree": 5, "disagree": 0}, "on_each_pair's_order": {"agree": 8, "disagree": 0, "too_close_to_tell": 2}, "mean_difference": 0.088, "mean_absolute_difference_as_percent_of_the_mean_size": 6.5, "mean_absolute_difference_in_changes_between_members_as_percent_of_their_mean_size": 100.0}}}, {"quantity": "the largest rise on the whole way from the reactants to the products, any desorption included, in eV", "methods_and_checks": ["Plane-wave PAW DFT on slabs in the DFT code, with no zero-point terms. A learned potential proposed the structures, r²SCAN+rVV10 converged them, and any other method is a single point on those. Where 17 saddles from the same search were set against experiments, mostly for small molecules on silicon and metals, r²SCAN+rVV10's energy from the gas was off by 0.38 eV on average (70% of their mean size), and too low in 16. Against seven measured activation energies of eliminations from silanes, halodisilanes and germanes in the gas, r²SCAN+rVV10 with zero-point terms was off by 0.18 eV on average (8%), and missed our mark on the changes between like reactions (0.28 eV off, or about 100% of their mean size). On those molecules ωB97M-V (7%) and CCSD(T) (5%) met our marks. The highest step of one atom's removal didn't predict the measured activation energies of eight whole etches of Si and SiO₂, and missed our mark. Three of those, all by halogens or their atoms, had a stage for which no path to a stable product was found, and the other five were off by 0.8 eV on average (about 80%). RPBE has no dispersion term, so can put a state that dispersion binds, as it does a large adsorbed molecule, far too high. The methods' agreement is therefore also counted without it. A value “on a cluster” is a hybrid's on the slab, corrected to the named method on a cluster that is cut from it, and so isn't independent of that hybrid's."], "members": [{"member": "(OH)₃", "r²SCAN+rVV10": 1.34, "CCSD(T) on a cluster": 1.51, "HSE06-D3(BJ)": 1.36, "rev-vdW-DF2": 1.39, "RPBE": 1.42, "ωB97M-V": 1.42}, {"member": "F₃", "r²SCAN+rVV10": 1.46, "CCSD(T) on a cluster": 1.75, "HSE06-D3(BJ)": 1.59, "rev-vdW-DF2": 1.48, "RPBE": 1.68, "ωB97M-V": 1.66}, {"member": "H(OH)₂", "r²SCAN+rVV10": 1.29, "CCSD(T) on a cluster": 1.43, "HSE06-D3(BJ)": 1.29, "rev-vdW-DF2": 1.29, "RPBE": 1.31, "ωB97M-V": 1.33}, {"member": "H₂Cl", "r²SCAN+rVV10": 1.31, "CCSD(T) on a cluster": 1.57, "HSE06-D3(BJ)": 1.39, "rev-vdW-DF2": 1.31, "RPBE": 1.38, "ωB97M-V": 1.46}, {"member": "H₃", "r²SCAN+rVV10": 1.39, "CCSD(T) on a cluster": 1.62, "HSE06-D3(BJ)": 1.44, "rev-vdW-DF2": 1.36, "RPBE": 1.58, "ωB97M-V": 1.51}], "agreement": {"margin": 0.03, "all methods but CCSD(T) on a cluster and RPBE": {"on_each_member's_sign": {"agree": 5, "disagree": 0}, "on_each_pair's_order": {"agree": 7, "disagree": 1, "too_close_to_tell": 2}}, "all methods": {"on_each_member's_sign": {"agree": 5, "disagree": 0}, "on_each_pair's_order": {"agree": 7, "disagree": 1, "too_close_to_tell": 2}}, "HSE06-D3(BJ) against r²SCAN+rVV10": {"on_each_member's_sign": {"agree": 5, "disagree": 0}, "on_each_pair's_order": {"agree": 8, "disagree": 0, "too_close_to_tell": 2}, "mean_difference": 0.056, "mean_absolute_difference_as_percent_of_the_mean_size": 4.1, "mean_absolute_difference_in_changes_between_members_as_percent_of_their_mean_size": 76.2}, "rev-vdW-DF2 against r²SCAN+rVV10": {"on_each_member's_sign": {"agree": 5, "disagree": 0}, "on_each_pair's_order": {"agree": 7, "disagree": 0, "too_close_to_tell": 3}, "mean_difference": 0.008, "mean_absolute_difference_as_percent_of_the_mean_size": 1.5, "mean_absolute_difference_in_changes_between_members_as_percent_of_their_mean_size": 42.9}, "ωB97M-V against r²SCAN+rVV10": {"on_each_member's_sign": {"agree": 5, "disagree": 0}, "on_each_pair's_order": {"agree": 8, "disagree": 0, "too_close_to_tell": 2}, "mean_difference": 0.118, "mean_absolute_difference_as_percent_of_the_mean_size": 8.7, "mean_absolute_difference_in_changes_between_members_as_percent_of_their_mean_size": 92.9}, "CCSD(T) on a cluster against r²SCAN+rVV10": {"on_each_member's_sign": {"agree": 5, "disagree": 0}, "on_each_pair's_order": {"agree": 8, "disagree": 0, "too_close_to_tell": 2}, "mean_difference": 0.218, "mean_absolute_difference_as_percent_of_the_mean_size": 16.1, "mean_absolute_difference_in_changes_between_members_as_percent_of_their_mean_size": 92.9}, "RPBE against r²SCAN+rVV10": {"on_each_member's_sign": {"agree": 5, "disagree": 0}, "on_each_pair's_order": {"agree": 8, "disagree": 0, "too_close_to_tell": 2}, "mean_difference": 0.116, "mean_absolute_difference_as_percent_of_the_mean_size": 8.5, "mean_absolute_difference_in_changes_between_members_as_percent_of_their_mean_size": 123.8}}}, {"quantity": "the saddle's energy from the gas, in eV", "methods_and_checks": ["Plane-wave PAW DFT on slabs in the DFT code, with no zero-point terms. A learned potential proposed the structures, r²SCAN+rVV10 converged them, and any other method is a single point on those. Where 17 saddles from the same search were set against experiments, mostly for small molecules on silicon and metals, r²SCAN+rVV10's energy from the gas was off by 0.38 eV on average (70% of their mean size), and too low in 16. Against seven measured activation energies of eliminations from silanes, halodisilanes and germanes in the gas, r²SCAN+rVV10 with zero-point terms was off by 0.18 eV on average (8%), and missed our mark on the changes between like reactions (0.28 eV off, or about 100% of their mean size). On those molecules ωB97M-V (7%) and CCSD(T) (5%) met our marks. The highest step of one atom's removal didn't predict the measured activation energies of eight whole etches of Si and SiO₂, and missed our mark. Three of those, all by halogens or their atoms, had a stage for which no path to a stable product was found, and the other five were off by 0.8 eV on average (about 80%). RPBE has no dispersion term, so can put a state that dispersion binds, as it does a large adsorbed molecule, far too high. The methods' agreement is therefore also counted without it. A value “on a cluster” is a hybrid's on the slab, corrected to the named method on a cluster that is cut from it, and so isn't independent of that hybrid's."], "members": [{"member": "(OH)₃", "r²SCAN+rVV10": 0.84, "CCSD(T) on a cluster": 1.06, "HSE06-D3(BJ)": 0.9, "rev-vdW-DF2": 0.93, "RPBE": 1.22, "ωB97M-V": 0.95}, {"member": "F₃", "r²SCAN+rVV10": 1.24, "CCSD(T) on a cluster": 1.56, "HSE06-D3(BJ)": 1.41, "rev-vdW-DF2": 1.3, "RPBE": 1.68, "ωB97M-V": 1.46}, {"member": "H(OH)₂", "r²SCAN+rVV10": 0.83, "CCSD(T) on a cluster": 1.05, "HSE06-D3(BJ)": 0.88, "rev-vdW-DF2": 0.89, "RPBE": 1.18, "ωB97M-V": 0.94}, {"member": "H₂Cl", "r²SCAN+rVV10": 1.1, "CCSD(T) on a cluster": 1.37, "HSE06-D3(BJ)": 1.2, "rev-vdW-DF2": 1.12, "RPBE": 1.38, "ωB97M-V": 1.25}, {"member": "H₃", "r²SCAN+rVV10": 1.26, "CCSD(T) on a cluster": 1.49, "HSE06-D3(BJ)": 1.3, "rev-vdW-DF2": 1.24, "RPBE": 1.58, "ωB97M-V": 1.38}], "agreement": {"margin": 0.03, "all methods but CCSD(T) on a cluster and RPBE": {"on_each_member's_sign": {"agree": 5, "disagree": 0}, "on_each_pair's_order": {"agree": 8, "disagree": 0, "too_close_to_tell": 2}}, "all methods": {"on_each_member's_sign": {"agree": 5, "disagree": 0}, "on_each_pair's_order": {"agree": 8, "disagree": 0, "too_close_to_tell": 2}}, "HSE06-D3(BJ) against r²SCAN+rVV10": {"on_each_member's_sign": {"agree": 5, "disagree": 0}, "on_each_pair's_order": {"agree": 8, "disagree": 0, "too_close_to_tell": 2}, "mean_difference": 0.084, "mean_absolute_difference_as_percent_of_the_mean_size": 8.0, "mean_absolute_difference_in_changes_between_members_as_percent_of_their_mean_size": 24.6}, "rev-vdW-DF2 against r²SCAN+rVV10": {"on_each_member's_sign": {"agree": 5, "disagree": 0}, "on_each_pair's_order": {"agree": 8, "disagree": 0, "too_close_to_tell": 2}, "mean_difference": 0.042, "mean_absolute_difference_as_percent_of_the_mean_size": 4.7, "mean_absolute_difference_in_changes_between_members_as_percent_of_their_mean_size": 20.6}, "ωB97M-V against r²SCAN+rVV10": {"on_each_member's_sign": {"agree": 5, "disagree": 0}, "on_each_pair's_order": {"agree": 8, "disagree": 0, "too_close_to_tell": 2}, "mean_difference": 0.142, "mean_absolute_difference_as_percent_of_the_mean_size": 13.5, "mean_absolute_difference_in_changes_between_members_as_percent_of_their_mean_size": 20.6}, "CCSD(T) on a cluster against r²SCAN+rVV10": {"on_each_member's_sign": {"agree": 5, "disagree": 0}, "on_each_pair's_order": {"agree": 8, "disagree": 0, "too_close_to_tell": 2}, "mean_difference": 0.252, "mean_absolute_difference_as_percent_of_the_mean_size": 23.9, "mean_absolute_difference_in_changes_between_members_as_percent_of_their_mean_size": 19.8}, "RPBE against r²SCAN+rVV10": {"on_each_member's_sign": {"agree": 5, "disagree": 0}, "on_each_pair's_order": {"agree": 8, "disagree": 0, "too_close_to_tell": 2}, "mean_difference": 0.354, "mean_absolute_difference_as_percent_of_the_mean_size": 33.6, "mean_absolute_difference_in_changes_between_members_as_percent_of_their_mean_size": 30.2}}}, {"quantity": "the adsorption energy, in eV", "methods_and_checks": ["Plane-wave PAW DFT on slabs in the DFT code, with no zero-point terms. A learned potential proposed the structures, r²SCAN+rVV10 converged them, and any other method is a single point on those. Where 17 saddles from the same search were set against experiments, mostly for small molecules on silicon and metals, r²SCAN+rVV10's energy from the gas was off by 0.38 eV on average (70% of their mean size), and too low in 16. Against seven measured activation energies of eliminations from silanes, halodisilanes and germanes in the gas, r²SCAN+rVV10 with zero-point terms was off by 0.18 eV on average (8%), and missed our mark on the changes between like reactions (0.28 eV off, or about 100% of their mean size). On those molecules ωB97M-V (7%) and CCSD(T) (5%) met our marks. The highest step of one atom's removal didn't predict the measured activation energies of eight whole etches of Si and SiO₂, and missed our mark. Three of those, all by halogens or their atoms, had a stage for which no path to a stable product was found, and the other five were off by 0.8 eV on average (about 80%). RPBE has no dispersion term, so can put a state that dispersion binds, as it does a large adsorbed molecule, far too high. The methods' agreement is therefore also counted without it. A value “on a cluster” is a hybrid's on the slab, corrected to the named method on a cluster that is cut from it, and so isn't independent of that hybrid's."], "members": [{"member": "(OH)₃", "r²SCAN+rVV10": -0.5, "CCSD(T) on a cluster": -0.46, "HSE06-D3(BJ)": -0.46, "rev-vdW-DF2": -0.46, "RPBE": -0.19, "ωB97M-V": -0.47}, {"member": "F₃", "r²SCAN+rVV10": -0.21, "CCSD(T) on a cluster": -0.19, "HSE06-D3(BJ)": -0.18, "rev-vdW-DF2": -0.17, "RPBE": 0.04, "ωB97M-V": -0.21}, {"member": "H(OH)₂", "r²SCAN+rVV10": -0.45, "CCSD(T) on a cluster": -0.38, "HSE06-D3(BJ)": -0.41, "rev-vdW-DF2": -0.39, "RPBE": -0.13, "ωB97M-V": -0.39}, {"member": "H₂Cl", "r²SCAN+rVV10": -0.2, "CCSD(T) on a cluster": -0.2, "HSE06-D3(BJ)": -0.19, "rev-vdW-DF2": -0.19, "RPBE": 0.03, "ωB97M-V": -0.21}, {"member": "H₃", "r²SCAN+rVV10": -0.13, "CCSD(T) on a cluster": -0.13, "HSE06-D3(BJ)": -0.14, "rev-vdW-DF2": -0.12, "RPBE": 0.06, "ωB97M-V": -0.13}], "agreement": {"margin": 0.03, "all methods but CCSD(T) on a cluster and RPBE": {"on_each_member's_sign": {"agree": 5, "disagree": 0}, "on_each_pair's_order": {"agree": 9, "disagree": 0, "too_close_to_tell": 1}}, "all methods": {"on_each_member's_sign": {"agree": 2, "disagree": 2, "too_close_to_tell": 1}, "on_each_pair's_order": {"agree": 7, "disagree": 0, "too_close_to_tell": 3}}, "HSE06-D3(BJ) against r²SCAN+rVV10": {"on_each_member's_sign": {"agree": 5, "disagree": 0}, "on_each_pair's_order": {"agree": 9, "disagree": 0, "too_close_to_tell": 1}, "mean_difference": 0.022, "mean_absolute_difference_as_percent_of_the_mean_size": 8.7, "mean_absolute_difference_in_changes_between_members_as_percent_of_their_mean_size": 13.1}, "rev-vdW-DF2 against r²SCAN+rVV10": {"on_each_member's_sign": {"agree": 5, "disagree": 0}, "on_each_pair's_order": {"agree": 9, "disagree": 0, "too_close_to_tell": 1}, "mean_difference": 0.032, "mean_absolute_difference_as_percent_of_the_mean_size": 10.7, "mean_absolute_difference_in_changes_between_members_as_percent_of_their_mean_size": 13.1}, "ωB97M-V against r²SCAN+rVV10": {"on_each_member's_sign": {"agree": 5, "disagree": 0}, "on_each_pair's_order": {"agree": 9, "disagree": 0, "too_close_to_tell": 1}, "mean_difference": 0.016, "mean_absolute_difference_as_percent_of_the_mean_size": 6.7, "mean_absolute_difference_in_changes_between_members_as_percent_of_their_mean_size": 17.2}, "CCSD(T) on a cluster against r²SCAN+rVV10": {"on_each_member's_sign": {"agree": 5, "disagree": 0}, "on_each_pair's_order": {"agree": 9, "disagree": 0, "too_close_to_tell": 1}, "mean_difference": 0.026, "mean_absolute_difference_as_percent_of_the_mean_size": 8.7, "mean_absolute_difference_in_changes_between_members_as_percent_of_their_mean_size": 18.2}, "RPBE against r²SCAN+rVV10": {"on_each_member's_sign": {"agree": 2, "disagree": 2, "too_close_to_tell": 1}, "on_each_pair's_order": {"agree": 7, "disagree": 0, "too_close_to_tell": 3}, "mean_difference": 0.26, "mean_absolute_difference_as_percent_of_the_mean_size": 87.2, "mean_absolute_difference_in_changes_between_members_as_percent_of_their_mean_size": 34.3}}}, {"quantity": "the reaction energy, in eV", "methods_and_checks": ["Plane-wave PAW DFT on slabs in the DFT code, with no zero-point terms. A learned potential proposed the structures, r²SCAN+rVV10 converged them, and any other method is a single point on those. Where 17 saddles from the same search were set against experiments, mostly for small molecules on silicon and metals, r²SCAN+rVV10's energy from the gas was off by 0.38 eV on average (70% of their mean size), and too low in 16. Against seven measured activation energies of eliminations from silanes, halodisilanes and germanes in the gas, r²SCAN+rVV10 with zero-point terms was off by 0.18 eV on average (8%), and missed our mark on the changes between like reactions (0.28 eV off, or about 100% of their mean size). On those molecules ωB97M-V (7%) and CCSD(T) (5%) met our marks. The highest step of one atom's removal didn't predict the measured activation energies of eight whole etches of Si and SiO₂, and missed our mark. Three of those, all by halogens or their atoms, had a stage for which no path to a stable product was found, and the other five were off by 0.8 eV on average (about 80%). RPBE has no dispersion term, so can put a state that dispersion binds, as it does a large adsorbed molecule, far too high. The methods' agreement is therefore also counted without it. A value “on a cluster” is a hybrid's on the slab, corrected to the named method on a cluster that is cut from it, and so isn't independent of that hybrid's."], "members": [{"member": "(OH)₃", "r²SCAN+rVV10": -0.87, "CCSD(T) on a cluster": -0.87, "HSE06-D3(BJ)": -0.62, "rev-vdW-DF2": -0.73, "RPBE": -1.04, "ωB97M-V": -0.87}, {"member": "F₃", "r²SCAN+rVV10": -0.9, "CCSD(T) on a cluster": -0.93, "HSE06-D3(BJ)": -0.66, "rev-vdW-DF2": -0.75, "RPBE": -0.91, "ωB97M-V": -0.89}, {"member": "H(OH)₂", "r²SCAN+rVV10": -0.93, "CCSD(T) on a cluster": -0.91, "HSE06-D3(BJ)": -0.66, "rev-vdW-DF2": -0.8, "RPBE": -1.04, "ωB97M-V": -0.93}, {"member": "H₂Cl", "r²SCAN+rVV10": -0.7, "CCSD(T) on a cluster": -0.65, "HSE06-D3(BJ)": -0.4, "rev-vdW-DF2": -0.59, "RPBE": -0.83, "ωB97M-V": -0.68}, {"member": "H₃", "r²SCAN+rVV10": -0.5, "CCSD(T) on a cluster": -0.48, "HSE06-D3(BJ)": -0.25, "rev-vdW-DF2": -0.41, "RPBE": -0.55, "ωB97M-V": -0.51}], "agreement": {"margin": 0.03, "all methods but CCSD(T) on a cluster and RPBE": {"on_each_member's_sign": {"agree": 5, "disagree": 0}, "on_each_pair's_order": {"agree": 8, "disagree": 0, "too_close_to_tell": 2}}, "all methods": {"on_each_member's_sign": {"agree": 5, "disagree": 0}, "on_each_pair's_order": {"agree": 7, "disagree": 1, "too_close_to_tell": 2}}, "HSE06-D3(BJ) against r²SCAN+rVV10": {"on_each_member's_sign": {"agree": 5, "disagree": 0}, "on_each_pair's_order": {"agree": 8, "disagree": 0, "too_close_to_tell": 2}, "mean_difference": 0.262, "mean_absolute_difference_as_percent_of_the_mean_size": 33.6, "mean_absolute_difference_in_changes_between_members_as_percent_of_their_mean_size": 13.2}, "rev-vdW-DF2 against r²SCAN+rVV10": {"on_each_member's_sign": {"agree": 5, "disagree": 0}, "on_each_pair's_order": {"agree": 8, "disagree": 0, "too_close_to_tell": 2}, "mean_difference": 0.124, "mean_absolute_difference_as_percent_of_the_mean_size": 15.9, "mean_absolute_difference_in_changes_between_members_as_percent_of_their_mean_size": 14.2}, "ωB97M-V against r²SCAN+rVV10": {"on_each_member's_sign": {"agree": 5, "disagree": 0}, "on_each_pair's_order": {"agree": 8, "disagree": 0, "too_close_to_tell": 2}, "mean_difference": 0.004, "mean_absolute_difference_as_percent_of_the_mean_size": 1.0, "mean_absolute_difference_in_changes_between_members_as_percent_of_their_mean_size": 6.6}, "CCSD(T) on a cluster against r²SCAN+rVV10": {"on_each_member's_sign": {"agree": 5, "disagree": 0}, "on_each_pair's_order": {"agree": 8, "disagree": 0, "too_close_to_tell": 2}, "mean_difference": 0.012, "mean_absolute_difference_as_percent_of_the_mean_size": 3.1, "mean_absolute_difference_in_changes_between_members_as_percent_of_their_mean_size": 17.0}, "RPBE against r²SCAN+rVV10": {"on_each_member's_sign": {"agree": 5, "disagree": 0}, "on_each_pair's_order": {"agree": 7, "disagree": 0, "too_close_to_tell": 3}, "mean_difference": -0.094, "mean_absolute_difference_as_percent_of_the_mean_size": 12.1, "mean_absolute_difference_in_changes_between_members_as_percent_of_their_mean_size": 37.7}}}]}